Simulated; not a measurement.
{"formula": "Bi3SbS6", "space_group": "P2_1/m", "property": "point defect", "of": {"defect": "S vacancy", "site": ["S", "2e", 0.7494, 0.25, 0.2005]}, "method": {"name": "r²SCAN+rVV10 supercell at one k-point, searched from several starting structures in PBEsol, corrected for its size, and set against HSE06's band edges", "program": "VASP 6.6.1, with our DFT code for the band edges and the permittivity, and pydefect 0.10.1 for the correction", "known_error": "Seven anion vacancies' levels were 0.6 eV from measured ones on average; formation energies were 0.5 eV off for Schottky and Frenkel pairs, nearly all in halides, and a like calculation of neutral oxygen vacancies was 0.8 eV off."}, "notes": ["Only the nearest neighbours are listed, so longer bonds may be left out.", "The remaining notes are on the crystal's structure and ground state.", "Without spin–orbit coupling, the gap in r²SCAN+rVV10 of a compound of Pb, Bi or Po can be far wider than the real one, as it is in PbTe and Bi₂Te₃.", "With spin–orbit coupling a gap in r²SCAN+rVV10 is usually too narrow, so it needn't be nearer the real one than the gap without."], "caution": "Some of these results are doubtful; see the notes after them.", "structure": {"cell": {"a": 11.704, "b": 3.963, "c": 11.736, "beta": 107.53}, "sites": [["Bi", "2e", 0.0379, 0.25, 0.335], ["Bi", "2e", 0.4245, 0.25, 0.8485], ["Bi", "2e", 0.6555, 0.25, 0.571], ["Sb", "2e", 0.8138, 0.25, 0.0152], ["S", "2e", 0.0436, 0.25, 0.8898], ["S", "2e", 0.2293, 0.25, 0.2636], ["S", "2e", 0.3933, 0.25, 0.0678], ["S", "2e", 0.4298, 0.25, 0.6042], ["S", "2e", 0.7494, 0.25, 0.2005], ["S", "2e", 0.8746, 0.25, 0.5114]], "relaxed_in": "r²SCAN+rVV10", "starting_structure": "a calculated one from the Alexandria database"}, "values": {"host_band_gap_eV": 1.54, "stable_charges": [2, 0], "further_charges_may_be_stable": true, "transition_levels": [{"charges": "+2/0", "above_valence_band_eV": 1.16, "below_conduction_band_eV": 0.38}], "formation_energy_with_fermi_level_at_valence_band_top_eV": {"+2": -1.39, "+1": -0.03, "0": 0.93}, "formation_energy_with_fermi_level_in_mid_gap_eV": 0.15, "growth_for_these_energies": {"favours_the_defect": "most", "chemical_potentials_from_elements_at_0_K_eV": {"S": -0.53}, "in_equilibrium_with": ["the phases into which the crystal would decompose, in its place", "elemental Sb", "solid Bi₂S₃ from the Materials Project"]}, "opposite_growth": {"chemical_potentials_from_elements_at_0_K_eV": {"S": 0.0}, "in_equilibrium_with": ["the phases into which the crystal would decompose, in its place", "elemental S"], "adds_to_formation_energy_eV": 0.53}, "capture_of_a_carrier": {"charge_before": 0, "captures": "hole", "zero_phonon_line_eV": 0.96, "relaxation_energy_eV": 0.44, "mean_phonon_energy_meV": 15, "huang_rhys_factor": 29.1, "classical_barrier_to_nonradiative_capture_eV": 0.16, "emission_peak_if_radiative_eV": 0.52, "emission_width_at_300_K_eV": 0.36}}, "ground_state": {"method": "r²SCAN+rVV10", "program": "our DFT code", "energy_above_hull_meV_per_atom": 32, "magnetic_order": "none"}, "notes_on_the_results": {"notes": ["Charges from +4 to 0 were calculated, in a supercell of 60 atoms whose images lie 11.7 Å apart. There, at one mean-value k-point, away from Γ, VASP relaxed 17 defect structures with PBEsol, and then, with r²SCAN+rVV10, the best at each charge that the defect held. A relaxation stops, often at its first step in the second functional, once it is predicted to gain under 4 meV more in the first or 8 meV in the second, and that gain is counted. One that runs out of steps may have up to 50 meV left. The size correction (after Kumagai and Oba) uses a static permittivity taken as 24 to 126 by axis. In our DFT code's perturbation theory with r²SCAN a polar vibration is too near zero in frequency to fix the permittivity, and that vibration is taken as real and very soft. Of three sites it is on the one that is lowest at a charge of +2, by 0.29 and 0.45 eV in PBEsol. Its other charges were started only there, and on another site its levels may differ. Of the six sites that S has, only three were calculated.", "Aligned by the mean electrostatic potential, HSE06's valence-band top lies 0.24 eV below r²SCAN+rVV10's, and its conduction-band bottom 0.10 eV above r²SCAN+rVV10's, whose gap is 1.20 eV with the supercell's settings. These values leave out spin–orbit coupling, which narrows the ground state's gap by 0.30 eV. Unless it is said below, a deep level stays put while those edges move, so its depth changes by that edge's shift.", "The level (+2/0) takes more than one electron at once (negative U), and there the charge +1 lies 0.20 eV higher.", "At a charge of +2, one Sb atom nearby moves 1.2 Å away from the site, and then has 5 S at 2.53 to 2.93 Å. At a charge of 0, one Sb atom nearby moves 1.2 Å away from the site, and then has 4 S at 2.50 to 3.05 Å.", "These energies put the crystal 32 meV per atom above its competing phases of other formulas, so it is taken as level with them, which narrows the chemical potentials' range or fixes them.", "At a charge of 0 the defect can capture a hole from the valence-band top, which frees 0.96 eV. The atoms then move, by 6.6 amu^½ Å in mass-weighted distance, and give 0.44 eV to phonons, so the emission peaks at 0.52 eV. Of that relaxation, 0.11 eV is the correction for the cell's size, mostly for the ions' polarisation beyond it. The motion and its forces are only those within the cell. By the forces that set off that motion, the phonons' mean energy is 15 meV, and so the Huang–Rhys factor is 29. That makes the band 0.19 eV wide at half its height in the cold, and 0.36 eV at 300 K. The two states' parabolas cross 0.16 eV up, which is the classical barrier to capture without light. Any error in HSE06's gap passes into these energies. This capture is at the level (+1/0), 0.96 eV above the valence-band top and 0.58 eV below the conduction-band bottom. That isn't among the levels above, since the state at a charge of +1 misses being stable by 0.20 eV where it comes nearest. In that state, with one unpaired electron and 58% of the atoms' spin on two Bi, one Sb atom nearby moves 1.3 Å away from the site, and then has 4 S at 2.51 to 3.04 Å. Stiff modes rule the phonons' mean energy, so the Huang–Rhys factor is a lower bound. In our tests in GaN, this method's emission peaks were 0.15 to 0.9 eV too low.", "No run was made at a negative charge, since the search stops where PBEsol shows no level of the defect's own for more electrons, so such a state isn't ruled out.", "With the Fermi level less than 0.69 eV above the valence-band top its energy is below zero, so it would form until it had pushed the Fermi level back."]}, "run_times": {"this_property": ["Our DFT code, r²SCAN single point (20 atoms, 18 k-points): 9 s on 4 vCPUs (AMD EPYC).", "Our DFT code, r²SCAN single point (20 atoms, 84 k-points): 10 s on 16 vCPUs (AMD EPYC).", "Our DFT code, r²SCAN single point with band energies, 4 runs (20 atoms): from 7 s (48 k-points, bands at 4 k-points) to 19 s (18 k-points, bands at 72 k-points) on 16 vCPUs (AMD EPYC), summing to 44 s.", "Our DFT code, HSE06 single point with band energies (20 atoms, 36 k-points, bands at 7 k-points): 45 min on 32 vCPUs (AMD EPYC).", "Our DFT code, r²SCAN DFPT Γ-point phonons, permittivity and Born charges with their ground state (20 atoms, 48 k-points, further k-points of its own for the field's response): 3.4 min on 16 vCPUs (AMD EPYC).", "Our DFT code, r²SCAN DFPT Γ-point phonons with their ground state (20 atoms, 192 k-points): 4.7 min on 16 vCPUs (AMD EPYC).", "pydefect, finite-size charge corrections, 17 runs: 2 to 3 s each on 4 vCPUs, summing to 45 s.", "Its runs, timed or not, include those on the perfect crystal, and any on an element, but not those behind its hull of competing phases."]}}